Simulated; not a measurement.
{"formula": "RbKZn2Sb2", "space_group": "P-3m1", "property": "refractive index and optical absorption", "method": {"name": "r²SCAN+rVV10 by independent particles, moved to HSE06's gap, without excitons, local fields, phonons or spin–orbit coupling", "program": "dft", "known_error": "In our tests on 54 crystals with direct gaps over 1.2 eV, it missed the refractive index measured below the gap by 3% on average, while Abbe numbers were about a quarter too high, and absorption near the edge was often only half the measured."}, "notes": ["If p, d or f levels of Sb form a band edge, spin–orbit coupling mixes them, which can shrink the spread between polarisations.", "The onsets share the error of HSE06's gap. In our tests on 150 semiconductors to which it gave 1 to 4 eV, HSE06 missed the measured gap by 0.3 eV on average, and was up to about 1 eV too narrow in ionic ones.", "The remaining notes are on the crystal's structure and ground state.", "Without spin–orbit coupling, a narrow gap in r²SCAN+rVV10 of a compound of Sb, Te, Hg or Tl can be too wide as well as too narrow.", "With spin–orbit coupling a gap in r²SCAN+rVV10 is usually too narrow, so it needn't be nearer the real one than the gap without."], "caution": "Some of these results are doubtful; see the notes after them.", "structure": {"cell": {"a": 4.519, "c": 10.738}, "sites": [["Rb", "1a", 0, 0, 0], ["K", "1b", 0, 0, 0.5], ["Zn", "2d", "1/3", "2/3", 0.2605], ["Sb", "2d", "1/3", "2/3", 0.7417]], "relaxed_in": "r²SCAN+rVV10", "starting_structure": "a calculated one from the Open Quantum Materials Database"}, "values": {"refractive_index_at_long_wavelengths": 2.97, "electronic_permittivity": 8.82, "refractive_index_at_589_nm": 3.31, "refractive_index_at_589_nm_by_polarisation": {"across c": 3.65, "along c": 2.52}, "birefringence_at_long_wavelengths": 1.005, "birefringence_at_589_nm": 1.124, "abbe_number": null, "onset_of_direct_absorption_at_1_per_μm_eV": 1.36, "onset_above_band_gap_eV": 0.02, "onset_of_direct_absorption_at_10_per_μm_eV": 1.6, "direct_absorption_at_589_nm_per_μm": 11, "efficiency_of_an_ideal_solar_cell_0.5_μm_thick_by_direct_absorption_percent": 32.7}, "ground_state": {"method": "r²SCAN+rVV10", "program": "dft", "energy_above_hull_meV_per_atom": 0, "magnetic_order": "none"}, "notes_on_the_results": {"notes": ["Every transition is moved up by 0.33 eV, which makes the least direct gap 1.34 eV, as in HSE06. That is also its band gap.", "The transition across r²SCAN+rVV10's least direct gap, at Γ, is allowed: its Kane energy 2|p|²/m is 10.97 eV, as a mean over polarisations (16 across c and 0.00 along c). That is summed over the 2 transitions within about 0.03 eV of the lowest.", "Some polarisation reaches 1 per μm at 1.35 eV, and at 2.43 eV all of them do, a spread of 1.08 eV. By axis, it is first reached at 1.35 eV across c and 2.43 eV along c.", "Up to 8 eV, the mean ε₂, smoothed by 0.1 eV, has 5 peaks, of which the lowest in energy and the most prominent are 4.4 at 1.7 eV, 11 at 2.6 eV, 16 at 3.5 eV and 5.2 at 6.4 eV.", "Light of 589 nm lies above the direct gap, so the index there is the real part of a complex one, which we haven't tested and which can change fast with the wavelength. The mean index rises by 0.8891 from 656 to 486 nm, for an Abbe number of 2.6, which doesn't count, since the crystal absorbs at or near those wavelengths.", "Sunlight (AM1.5G) offers 35.1 mA/cm² above the band gap of 1.34 eV, of which a film 500 nm thick on a mirror, with no reflection at its front, absorbs 34.1. With only the radiative loss of a perfect absorber with that gap, a film's efficiency would be 32.7%.", "Spin–orbit coupling, which is left out, narrows the least direct gap by 0.22 eV, and may move the onsets by as much."]}, "run_times": {"this_property": ["HSE06 single point (6 atoms, 72 k-points): 11 s on 16 vCPUs (AMD EPYC).", "r²SCAN+rVV10 single point with independent-particle optics (6 atoms, 108 k-points, 70 bands, k·p interpolation between the k-points): 44 s on 4 vCPUs (Intel Xeon).", "r²SCAN+rVV10 single point with independent-particle optics (6 atoms, 108 k-points, 1 k-point for the optics, 11 empty bands): 18 s on 4 vCPUs (Intel Xeon).", "Together these used 7.1 vCPU-minutes."]}}